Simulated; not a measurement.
{"formula": "La4Mg", "space_group": "I4/mmm", "property": "plasma frequency and Fermi velocity", "method": {"name": "r²SCAN", "program": "The DFT code and BoltzTraP2 26.3.1", "known_error": "In our tests on 28 metals, its plasma frequencies missed the measured ones by 13% in the median and were mostly too high, most of all in the magnets Fe and FeSn, at 1.7 and 2.6 times the measured."}, "notes": ["BoltzTraP2 interpolated the bands from 273 irreducible k-points. The sums over the Fermi surface are at 300 K, without spin–orbit coupling. The plasma frequency is Drude's, unscreened. All electrons are taken to have one mean free path λ, which isn't calculated. Correlations that make electrons heavier are left out.", "These are the figures of the magnetic order that is given, and can change much with that order.", "The remaining notes are on the crystal's structure and ground state.", "r²SCAN can give a metal moments that are too large, or that the real one lacks, and can choose the wrong order."], "structure": {"cell": {"a": 3.853, "c": 24.133}, "sites": [["La", "4e", 0, 0, 0.1958], ["La", "4e", 0, 0, 0.4117], ["Mg", "2a", 0, 0, 0]], "relaxed_in": "r²SCAN", "starting_structure": "a calculated one from the Materials Project"}, "values": {"plasma_frequency_eV": 3.02, "rms_fermi_velocity_1e5_m_per_s": 3.75, "resistivity_times_mean_free_path_1e-16_ohm_m2": 21.6, "lowest_plasma_frequency_eV": 2.28, "highest_plasma_frequency_eV": 3.33, "resistivity_times_mean_free_path_along_best_axis_1e-16_ohm_m2": 18.2, "resistivity_times_mean_free_path_along_worst_axis_1e-16_ohm_m2": 34.5, "spin_polarisation_of_current_percent": -11}, "ground_state": {"method": "r²SCAN", "program": "dft", "energy_above_hull_meV_per_atom": 0, "magnetic_order": "ferromagnetic"}, "notes_on_the_results": {"notes": ["The plasma frequency is 3.33 eV in the ab plane and 2.28 along c, with a root mean square of 3.02.", "The resistivity times λ is 18.2 × 10⁻¹⁶ Ω m² in the ab plane and 34.5 along c, with a harmonic mean of 21.6.", "The mean plasma frequency is 2.02 eV for the majority spin and 2.25 eV for the minority spin, which add in squares. In these sums the two spins have 0.49 and 0.40 states per eV and atom, with root-mean-square velocities of 3.38 and 4.16 × 10⁵ m/s. With one relaxation time, the current's spin polarisation is 11%, in favour of the minority spin."]}, "run_times": {"this_property": ["r²SCAN single point with band energies, 5 runs (5 atoms, 648 k-points, spin-polarised): from 16 s (bands at 51 k-points) to 32 s (bands at 320 k-points) on 16 vCPUs (AMD EPYC), summing to 2.1 min.", "BoltzTraP2, band interpolation and Boltzmann transport, 3 runs (5 atoms): from 5 s (10 bands, 51 irreducible k-points) to 5 s (11 bands, 273 irreducible k-points) on 4 vCPUs (AMD EPYC), summing to 15 s.", "Together these used 35 vCPU-minutes."]}}